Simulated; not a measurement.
{"formula": "Pd8Zn2Al", "space_group": "C2/m", "property": "plasma frequency and Fermi velocity", "method": {"name": "r²SCAN", "program": "The DFT code and BoltzTraP2 26.3.1", "known_error": "In our tests on 28 metals, its plasma frequencies missed the measured ones by 13% in the median and were mostly too high, most of all in the magnets Fe and FeSn, at 1.7 and 2.6 times the measured."}, "notes": ["BoltzTraP2 interpolated the bands from 2831 irreducible k-points. The sums over the Fermi surface are at 300 K, without spin–orbit coupling. The plasma frequency is Drude's, unscreened. All electrons are taken to have one mean free path λ, which isn't calculated. Correlations that make electrons heavier are left out."], "values": {"plasma_frequency_eV": 4.4, "rms_fermi_velocity_1e5_m_per_s": 6.1, "resistivity_times_mean_free_path_1e-16_ohm_m2": 16.9, "lowest_plasma_frequency_eV": 3.53, "highest_plasma_frequency_eV": 5.05, "resistivity_times_mean_free_path_along_best_axis_1e-16_ohm_m2": 13.6, "resistivity_times_mean_free_path_along_worst_axis_1e-16_ohm_m2": 24.4}, "structure": {"cell": {"a": 13.637, "b": 4.034, "c": 6.028, "beta": 106.03}, "sites": [["Pd", "4i", 0.0979, 0, 0.457], ["Pd", "4i", 0.1763, 0, 0.9231], ["Pd", "4i", 0.3525, 0, 0.7973], ["Pd", "4i", 0.459, 0, 0.2636], ["Zn", "4i", 0.279, 0, 0.3505], ["Al", "2a", 0, 0, 0]], "relaxed_in": "r²SCAN", "starting_structure": "a calculated one from the Alexandria database"}, "ground_state": {"method": "r²SCAN", "program": "dft", "energy_above_hull_meV_per_atom": 33, "magnetic_order": "none"}, "notes_on_the_results": {"notes": ["The plasma frequency is 5.05 eV at 20° from the normal to the ab plane, 4.49 at 20° from a and 3.53 along b, with a root mean square of 4.40. On their own k-mesh, these sums have 0.29 states per eV and atom at the Fermi level.", "The resistivity times λ is 13.6 × 10⁻¹⁶ Ω m² at 25° from the normal to the ab plane, 15.7 at 5° from [10−1] and 24.4 along b, with a harmonic mean of 16.9."]}, "run_times": {"this_property": ["r²SCAN single point with band energies, 9 runs (11 atoms, 315 k-points): from 13 s (bands at 320 k-points) to 32 s (bands at 947 k-points) on 16 vCPUs (AMD EPYC), summing to 3.3 min.", "BoltzTraP2, band interpolation and Boltzmann transport, 4 runs (11 atoms, 7 bands): from 11 s (128 irreducible k-points) to 52 s (2,831 irreducible k-points) on 4 vCPUs (AMD EPYC), summing to 93 s.", "Together these used 58 vCPU-minutes."]}}